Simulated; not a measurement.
{"formula": "BaLaPd4", "space_group": "F-43m", "property": "plasma frequency and Fermi velocity", "method": {"name": "r²SCAN", "program": "The DFT code and BoltzTraP2 26.3.1", "known_error": "In our tests on 28 metals, its plasma frequencies missed the measured ones by 13% in the median and were mostly too high, most of all in the magnets Fe and FeSn, at 1.7 and 2.6 times the measured."}, "notes": ["BoltzTraP2 interpolated the bands from 364 irreducible k-points. The sums over the Fermi surface are at 300 K, without spin–orbit coupling. The plasma frequency is Drude's, unscreened. All electrons are taken to have one mean free path λ, which isn't calculated. Correlations that make electrons heavier are left out."], "values": {"plasma_frequency_eV": 3.56, "rms_fermi_velocity_1e5_m_per_s": 3.8, "resistivity_times_mean_free_path_1e-16_ohm_m2": 16.1}, "structure": {"cell": {"a": 7.907}, "sites": [["Ba", "4a", 0, 0, 0], ["La", "4c", 0.25, 0.25, 0.25], ["Pd", "16e", 0.6246, 0.6246, 0.6246]], "relaxed_in": "r²SCAN", "starting_structure": "a calculated one from the Alexandria database"}, "ground_state": {"method": "r²SCAN", "program": "dft", "energy_above_hull_meV_per_atom": 63, "magnetic_order": "none"}, "notes_on_the_results": {"notes": ["On their own k-mesh, these sums have 0.69 states per eV and atom at the Fermi level."]}, "run_times": {"this_property": ["r²SCAN single point with band energies, 3 runs (6 atoms, 7×7×7 k-mesh): from 8 s (bands at 35 k-points) to 23 s (bands at 165 k-points) on 4 vCPUs (AMD EPYC), summing to 42 s.", "r²SCAN single point with band energies, 4 runs (6 atoms, 7×7×7 k-mesh): from 7 s (bands at 364 k-points) to 16 s (bands at 320 k-points) on 16 vCPUs (AMD EPYC), summing to 47 s.", "BoltzTraP2, band interpolation and Boltzmann transport, 4 runs (6 atoms, 5 bands): from 4 s (35 irreducible k-points) to 4 s (364 irreducible k-points) on 4 vCPUs (AMD EPYC), summing to 16 s.", "Together these used 16 vCPU-minutes."]}}